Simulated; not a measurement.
{"formula": "YPSe2S2", "space_group": "P-1", "property": "electric field gradients and quadrupole couplings", "method": {"name": "r²SCAN+rVV10", "program": "dft", "known_error": "In our tests on 74 crystals, 83 quadrupole couplings of various elements lay typically 10% from the measured ones, and within 25% four times in five, though small ones can be far off."}, "notes": ["The gradients are for atoms at rest. Vzz is the tensor's principal value of largest size. A coupling is the size of eQVzz/h, for the isotope's tabulated quadrupole moment Q (Stone, IAEA, INDC(NDS)-0833, 2021). A site's number counts its element's sites in the structure's order.", "The remaining notes are on the crystal's structure and ground state.", "The gap in r²SCAN+rVV10 is typically 20 to 30% too narrow, by our tests."], "caution": "The crystal's structure or ground state is in some doubt; see the notes after the results.", "values": {"sites": {"Y": {"Vzz_1e21_V_per_m2": -3.72, "asymmetry": 0.78}, "P": {"Vzz_1e21_V_per_m2": -1.79, "asymmetry": 0.35}, "Se1": {"Vzz_1e21_V_per_m2": 42.2, "asymmetry": 0.07}, "Se2": {"Vzz_1e21_V_per_m2": 41.2, "asymmetry": 0.05}, "S1": {"Vzz_1e21_V_per_m2": 16.9, "asymmetry": 0.1, "Vzz_axis": "towards a neighbouring P", "isotope": "33S", "quadrupole_coupling_size_MHz": 28.4, "highest_NQR_line_MHz": 14.2}, "S2": {"Vzz_1e21_V_per_m2": 18.1, "asymmetry": 0.17, "Vzz_axis": "towards a neighbouring P", "isotope": "33S", "quadrupole_coupling_size_MHz": 30.4, "highest_NQR_line_MHz": 15.3}}}, "structure": {"cell": {"a": 6.524, "b": 6.733, "c": 6.853, "alpha": 94, "beta": 87.14, "gamma": 95.16}, "sites": [["Y", "2i", 0.2068, 0.2936, 0.0664], ["P", "2i", 0.3038, 0.7373, 0.7951], ["Se", "2i", 0.1081, -0.0202, 0.7451], ["Se", "2i", 0.3777, 0.736, 0.1093], ["S", "2i", 0.1017, 0.4874, 0.7414], ["S", "2i", 0.4393, 0.2526, 0.3778]], "relaxed_in": "r²SCAN+rVV10", "starting_structure": "a calculated one from the Open Quantum Materials Database"}, "ground_state": {"method": "r²SCAN+rVV10", "program": "dft", "energy_above_hull_meV_per_atom": 5, "magnetic_order": "none"}, "notes_on_the_results": {"notes": ["By Löwdin's projections, S1's p orbital along the axis of Vzz holds 1.20 electrons, and the two across it 1.68 each on average; S2's p orbital along the axis of Vzz holds 1.16 electrons, and the two across it 1.69 each on average. These counts move charge from anions to cations, so they compare only between sites with like neighbours, and to about 0.03 electron. In our tests such counts followed large changes of a gradient, but not always those of about 10%.", "The remaining notes are on the crystal's structure and ground state.", "The crystal's relaxation moved far from the starting structure."]}, "run_times": {"this_property": ["r²SCAN+rVV10 single point with electric field gradients (12 atoms, 144 k-points): 10 s on 16 vCPUs (AMD EPYC).", "r²SCAN+rVV10 single point (12 atoms, 144 k-points): 17 s on 16 vCPUs (AMD EPYC).", "Together these used 7.2 vCPU-minutes."]}}